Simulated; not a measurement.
{"property": "migration barrier of a dopant or an impurity", "host": "AlAs", "host_structure": "zinc-blende", "guest": "He", "defect": "interstitial He", "charge": 0, "unpaired_electrons": 0, "choice_of_charge": "Only this charge was tried. It needn't be the stable one at a given Fermi level.", "definition": "The highest point of the lowest path that was found on which the guest can travel without end in at least one direction, counted from the defect's lowest form (a form is a relaxed local minimum), at a fixed charge and spin. As for diffusion in equilibrium, the path needn't pass through that form, though a guest that starts there has to get out of it first. The guest may take a host atom's site while that atom stays beside it (within 3.3 Å for the lowest form, unless the path has a lower one, and about 4.7 Å on the way, or 0.3 Å more in the larger cell). It leaves out the energy to form the defect, and any trapping at others.", "method": "Plane-wave PAW DFT in our DFT code, on the host's r²SCAN lattice, with the supercell fixed and all atoms free. Forms were relaxed from many starts and joined by climbing-image elastic bands, in r²SCAN at 420 eV, in 64 sites with 2×2×2 k-points. The search then went on from its low forms and hops in 216 sites with one mean-value k-point. In all it took 41 relaxations and 10 bands in r²SCAN. r²SCAN's barrier is from single points on the deciding structures, at 520 eV with 2×2×2 k-points. HSE06's adds to each of those the change from r²SCAN to HSE06 in the 64-site cell, where both relaxed the forms and the bands. HSE06 had no search of its own. The barrier has no spin polarisation. Single points at 420 eV, with the searches' k-points, then tested the lowest form and the highest saddle against r²SCAN's triplet and, if that lay under 2.5 eV above, against a start with opposite spins. Warnings about magnetism can come from those. There is no zero-point, thermal, spin–orbit or added dispersion term.", "known_errors": "Against measured barriers of interstitials, r²SCAN missed 13 in covalent semiconductors, mostly silicon, by 0.11 eV on average (at worst 0.75 too low); 5 of H, Li and He in TiO₂, SnO₂ and In₂O₃ by 0.42 eV on average (at worst 1.15 too low); and 10 loosely measured ones, most in nitrides, by 0.43 eV on average (at worst 1.15 too low). HSE06 did about as well. None was of a halogen or in HfO₂, ZrO₂ or Al₂O₃, and a measured barrier can include trapping or be along a harder direction. The search can miss a lower form or path. A second one, with other random starts and twice the effort, moved 3 of 97 barriers by over 0.1 eV. VASP, on the same structures, came within 0.02 eV of 18 r²SCAN barriers of closed-shell defects in hosts with a gap, on average, and 0.11 at worst.", "migration_barrier_eV": {"r2SCAN": 0.74, "HSE06": 0.71}, "r2SCAN_barrier_is_for_travel": "in all three dimensions", "directions": {"about": "These are r²SCAN's as relaxed, and those by extent count from form A. Directions and planes are in the conventional cell, and stand for their equivalents, which together may span more dimensions than one path does. All but the lowest had a lighter search, and so are upper bounds.", "r2SCAN_barriers_by_extent_of_travel_eV": {"in all three dimensions": 0.75}}, "path": {"about": "Structures and energies here are r²SCAN's as relaxed, before the final single points, and energies count from form A. A letter stands for all of a form's copies by symmetry, and a hop may be taken either way. Up to five of the lowest forms are listed, with those on the path. Other atoms than those named may lie well off their sites.", "forms": {"A": {"r2SCAN_energy_eV": 0.0, "is": "He between the sites. Nearest to the guest are 4 Al at 2.50 Å and 6 As at 2.85 Å."}, "B": {"r2SCAN_energy_eV": 0.25, "is": "He between the sites. Nearest to the guest are 4 As at 2.51 to 2.52 Å and 6 Al at 2.85 Å."}}, "hops": [{"hop": 1, "between": ["B", "A"], "largest_moves": "He by 2.5 Å", "r2SCAN_energies_along_it_eV": [0.25, 0.48, 0.75, 0.57, 0.19, 0.0], "is_the_highest": true}], "a_sequence_of_hops_that_repeats": [1, 1], "at_the_highest_saddle": "Nearest to the guest are 3 As at 2.43 Å and 3 Al at 2.43 to 2.44 Å."}, "r2SCAN_as_relaxed_by_sites_in_the_supercell_eV": {"64": 0.75, "216": 0.75, "64, for the larger cell's form and saddle": 0.75}, "structures": {"about": "The cells are the host's r²SCAN ones. The atoms are those within 4.5 Å of the guest, in Å from it, as r²SCAN relaxed them. The saddle needn't lie beside the lowest form.", "space_group": "F-43m (216)", "conventional_cell_ang": [[5.678, 0.0, 0.0], [0.0, 5.678, 0.0], [0.0, 0.0, 5.678]], "supercell_ang": [[0.0, 0.0, 17.034], [17.034, 0.0, 0.0], [0.0, 17.034, 0.0]], "lowest_form": ["He 0.00 0.00 0.00", "Al 1.44 -1.44 1.45", "Al -1.45 -1.44 -1.45", "Al 1.44 1.45 -1.45", "Al -1.45 1.45 1.45", "As 0.00 -2.85 0.00", "As 2.85 0.00 0.00", "As 0.00 0.00 2.85", "As 0.00 0.00 -2.85", "As -2.85 0.00 0.00", "As 0.00 2.85 0.00"], "highest_saddle": ["He 0.00 0.00 0.00", "As -0.84 0.83 -2.12", "As 2.12 0.83 0.84", "As -0.84 -2.13 0.84", "Al 0.68 2.24 -0.68", "Al -2.24 -0.68 -0.68", "Al 0.67 -0.68 2.24", "As 2.03 -2.03 -2.03", "Al 3.48 -0.62 -0.61", "Al 0.61 -0.62 -3.48", "Al 0.61 -3.48 -0.61", "As -0.77 3.61 0.77", "As -3.62 0.77 0.77", "As -0.77 0.77 3.62", "Al -2.19 2.19 2.19"]}, "warnings_in_any_run_including_those_set_aside": {"cutoff_below_recommended": "The cutoff of 420 eV is below the recommended 700 eV.", "neb_end_point": "The first end point is at least 0.246 eV higher than another geometry on the same side of the energy maximum, so the barrier from this end point is underestimated.", "lost_moment": "An atom or the cell lost its initial magnetic moment."}, "run_times": ["a first look at one charge, with several r²SCAN relaxations side by side, in our DFT code (65 atoms): 483 s on 16 vCPUs (AMD EPYC).", "a stretch of the search, which is many r²SCAN relaxations and elastic bands, in our DFT code, 2 runs (65 to 217 atoms): 2,218 to 2,622 s each on 16 vCPUs (AMD EPYC).", "r²SCAN single point, in our DFT code, 2 runs (65 atoms): 52 to 78 s each on 16 vCPUs (AMD EPYC).", "r²SCAN single point, at the higher cutoff and on the finer mesh, in our DFT code, 2 runs (217 atoms): 319 to 376 s each on 16 vCPUs (AMD EPYC).", "relaxations in r²SCAN and then in HSE06, in our DFT code (65 atoms): 546 s on 16 vCPUs (AMD EPYC).", "elastic bands in r²SCAN and then in HSE06, with their ends' relaxations, in our DFT code (65 atoms): 1,056 s on 16 vCPUs (AMD EPYC).", "HSE06 single point, in our DFT code (65 atoms): 581 s on 16 vCPUs (AMD EPYC).", "r²SCAN single points that test a closed shell against spin-polarised states, in our DFT code (217 atoms): 848 s on 16 vCPUs (AMD EPYC).", "r²SCAN and HSE06 single points that test a closed shell against spin-polarised states, in our DFT code, 2 runs (65 atoms): 2,959 to 3,155 s each on 16 vCPUs (AMD EPYC)."]}